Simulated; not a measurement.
{"defect": "interstitial H", "place": "4.6 Å into the amorphous Al₂O₃ from interface 2, the N face, (000-1), of Al₀.₂₅Ga₀.₇₅N under Al₂O₃", "stack": "Al₂O₃ on Al₀.₂₅Ga₀.₇₅N(0001)", "series": ["interstitial H in a stack of Al₂O₃ on Al₀.₂₅Ga₀.₇₅N(0001), by its depth at interface 2, the N face, (000-1), of Al₀.₂₅Ga₀.₇₅N under Al₂O₃"], "model": "The clean cell has 285 atoms and is 11.5 × 11.5 Å in the plane. It repeats 13 Å of Al₀.₂₅Ga₀.₇₅N and 11 Å of amorphous Al₂O₃, with no vacuum. The cell is a periodic stack of 13 Å of Al₀.₂₅Ga₀.₇₅N(0001), at GaN's r²SCAN lattice in the plane, and 11 Å of amorphous Al₂O₃, of about 3.2 g/cm³. The alloy's Al atoms lie at random, while its band edges are those of an ordered crystal. The channel's two faces have 12 N–Al, 10 Ga–O, 4 Al–O, 3 N–H and 1 Ga–H bonds. The film has just enough oxygen to close every shell. The learned potentials NEP89 and PET-MAD melted the film and cooled it over about 110 ps, with restraints that kept the faces' chosen bonds, the layers and a small dipole, and hindered its crystallising. It was chosen from several such quenches for a clean gap and a weak field in the channel, in r²SCAN, as Al₂O₃ on GaN(0001), whose elements were then changed. r²SCAN made and undid 24 defects in it, to let it settle, and relaxed its atoms and its period. A real interface has many local structures, and this is only one model. The disorder of so small a cell leaves a built-in field of about 0.6 V/nm in the film, in HSE06, which shifts its levels with depth. The Al₂O₃ has partly ordered, following the crystal, with its O in five planes, so it is no true glass, though its band edges are taken as the glass's.", "method": "Plane-wave PAW DFT in our DFT code, with waves that fade out about a cutoff of 510 eV and end at 561, the one k-point (¼, ¼, ¼) and 0.01 eV of Gaussian smearing. The meta-GGA r²SCAN and the screened hybrid HSE06 each relaxed all the atoms, at a fixed lattice. The learned potential PET-MAD, which knows no charge, relaxed 70 starts near this site and proposed 30 forms. Rough neutral single points, and then the relaxed states' orbitals, suggested which charges could be stable with the Fermi level between about -0.8 and 4.7 eV on HSE06's scale below. No charge past ±4 was tried, nor past ±2 in a cell that differs from the clean one only by an O atom or an added H. r²SCAN relaxed the likeliest forms, and some that were built by rule, with the charge +1, 0 or −1. In each charge that it held, it also relaxed any new form among the lowest two that another learned potential found from those forms and 32 or more distortions. That search had two rounds, whose starts and forms are counted together, repeats included. The second had more and other distortions, and handed up to twice as many forms to r²SCAN. HSE06 relaxed the lowest of them and further starts, with the charge +1, 0 or −1. Each charge's lowest state was then solved again, in every functional, with a free spin and a search for lower electronic states. A charge counts only if it stays at the defect. Its periodic images are removed by this study's own solution of Komsa and Pasquarello's model, with a Gaussian charge and a fitted dipole between layers of calculated permittivity, lined up at the far atoms. As a check, HSE06 relaxed each state again in a cell of twice the area, without that search. A layer's band edges are calculated apart, in the same functional on a k-mesh, and lined up by the potential at its inner atoms. They are the bulk material's, and lack a thin layer's confinement, though a monolayer's are those of the lone sheet. A crystal's have r²SCAN's shift from spin–orbit coupling, which nothing else has, and a glass's lie in the tails of its bands. No energy has vibrations or temperature.", "known_errors": "Against 10 measured levels of dangling bonds at Si and SiC under SiO₂, HSE06 was 0.58 eV off on average (28% of the gap). That failed our check, as it did no better between like cases than predicting no change. On Si its +1/0 levels were on average 0.31 eV too low (28%), and its 0/−1 levels 0.13 eV too high (12%). On SiC those of a C adatom over a second-layer C, which may not be the measured centre, were 2.01 eV too high (62%). On the hollow site, which was tried afterwards, its +1/0 level was 0.43 eV too low (13%), and its 0/−1 level 0.92 eV too high (28%). Against 46 measured levels of main-group defects in bulk crystals, placed in the middle of such stacks' channels, HSE06 gave a value for 43, and was 0.13 eV off on average (7% of the gap). That missed our marks, but beat predicting no change between like cases. Against 24 measured levels of transition metals placed likewise, HSE06 was 0.18 eV off on average (13% of the gap). That passed our check. Against 9 measured levels in insulators, which are less surely assigned, HSE06 gave a value for 7, and was 0.54 eV off on average (8% of the insulator's calculated gap), mostly too low. That missed our marks, but beat predicting no change between like cases. Against 36 measured valence offsets at insulators, HSE06 was 0.73 eV off on average (36% of their size), mostly too low. That missed our marks, but beat predicting no change between like cases. HSE06's isotropic hyperfine couplings were a median of 22% from 9 measured ones. That missed our marks, but beat predicting no change between like cases. This stack's HSE06 barrier for holes from Al₀.₂₅Ga₀.₇₅N into amorphous Al₂O₃, at its (0001) face, is 0.77 eV (77%) under the median of 2 laboratories' measurements. This stack's HSE06 barrier for electrons from Al₀.₂₅Ga₀.₇₅N into amorphous Al₂O₃, at its (0001) face, is 0.64 eV (30%) under one laboratory's measurement. A 4×4 k-mesh moved r²SCAN's formation energies of seven defects by up to 0.03 eV (about 1%) in a stack on Si that is 12 Å wide, and a Si vacancy's by 0.18 eV (about 5%) in one of 11 Å. The search for forms had one round unless the method says two, and it can miss a lower one, above all in a glass. After one round, a harder search put some charge over 0.1 eV lower in r²SCAN in 18 of 70 random defects, by 0.55 eV on average (19% of those formation energies) and up to 1.3. After two, a third round did so in 8 of 50 others, by 0.47 eV on average (23% of those formation energies) and up to 1.0. A state with fewer than two unpaired electrons had our DFT code's light search for lower electronic states, and its standard one lowered none of 180 such states. In 139 defects, VASP's r²SCAN levels on the same structures differed by 0.02 eV on average (0.8% of the first layer's HSE06 gap).", "notes": ["The defect may have further levels in its own layer's wider gap, since a charge whose orbital lies in the bands of Al₀.₂₅Ga₀.₇₅N can't be kept on it here.", "In charge +1 it lies 3.2 Å into the amorphous Al₂O₃ from interface 2, the N face, (000-1), of Al₀.₂₅Ga₀.₇₅N under Al₂O₃.", "At a level outside the gap of Al₀.₂₅Ga₀.₇₅N, one of the two charges would in time give its carrier to those bands. It stays at the defect here, since this thin cell's gap is wider or its own atoms hold it."], "conventions": "Edges, levels and orbitals count from each functional's own valence edge of Al₀.₂₅Ga₀.₇₅N, where that layer comes nearest to the defect. A formation energy has the Fermi level there, and exchanges atoms with H₂ molecules. Atoms keep their numbers in the clean stack. The near atoms' places count from the defect's centre, with z across the layers. Each is at its periodic image nearest that, so a bond may cross the cell's edge. An IAO charge is an atom's charge in our DFT code's intrinsic atomic orbitals. A distortion includes any shift of whole layers against each other, which so small a cell can exaggerate.", "band_edges_eV": {"HSE06": {"Al₀.₂₅Ga₀.₇₅N": {"valence": 0.0, "conduction": 3.71}, "amorphous Al₂O₃": {"valence": -0.66, "conduction": 4.77}}, "HISS": {"Al₀.₂₅Ga₀.₇₅N": {"valence": 0.0, "conduction": 4.6}, "amorphous Al₂O₃": {"valence": -0.9, "conduction": 5.6}}, "TASK": {"Al₀.₂₅Ga₀.₇₅N": {"valence": 0.0, "conduction": 3.67}, "amorphous Al₂O₃": {"valence": -0.48, "conduction": 5.64}}, "r²SCAN": {"Al₀.₂₅Ga₀.₇₅N": {"valence": 0.0, "conduction": 2.89}, "amorphous Al₂O₃": {"valence": -0.41, "conduction": 3.96}}, "G₀W₀ from HSE06, in the bulk crystal, on HSE06's scale, with no like correction to the defect's levels": {"known_error": "G₀W₀'s edges aren't shown to be better than the hybrids'. It has no vertex terms or vibrations, its gap of Si is 1.41 eV, or 26% over the 1.12 measured at room temperature, and a start from r²SCAN made seven crystals' gaps 6 to 15% narrower.", "Al₀.₂₅Ga₀.₇₅N": {"valence": -0.83, "conduction": 3.65}}}, "lowest held charges as the Fermi level rises through the gap of Al₀.₂₅Ga₀.₇₅N": {"HSE06": ["+1", "−1"], "HISS": ["+1", "−1"], "TASK": ["+1", "−1"], "r²SCAN": ["+1", "−1"]}, "charge_transition_levels": [{"charges": "+1/0", "eV": {"HSE06": 4.93, "HISS": 5.45, "TASK": 4.48, "r²SCAN": 4.1}, "against Al₀.₂₅Ga₀.₇₅N": {"over the conduction edge": ["HSE06", "HISS", "TASK", "r²SCAN"]}, "in_HSE06": {"both_charges_can_be_the_lowest": false, "mass_weighted_distortion_angstrom_root_u": 3.9, "note": "The two charges differ in their bonds, so the distortion and any relaxation energy include that rebonding, which may have a barrier.", "from the edges of Al₀.₂₅Ga₀.₇₅N, eV": {"over_valence": 4.93, "under_conduction": -1.22}, "from the edges of amorphous Al₂O₃, eV": {"over_valence": 5.59, "under_conduction": -0.16}, "eV in a cell of twice the area": 4.92}}, {"charges": "+1/−1", "eV": {"HSE06": 3.19, "HISS": 3.66, "TASK": 2.62, "r²SCAN": 2.51}, "against Al₀.₂₅Ga₀.₇₅N": {"in the gap": ["HSE06", "HISS", "TASK", "r²SCAN"]}, "in_HSE06": {"both_charges_can_be_the_lowest": true, "mass_weighted_distortion_angstrom_root_u": 5.3, "note": "The two charges differ in their bonds, so the distortion and any relaxation energy include that rebonding, which may have a barrier.", "from the edges of Al₀.₂₅Ga₀.₇₅N, eV": {"over_valence": 3.19, "under_conduction": 0.53}, "from the edges of amorphous Al₂O₃, eV": {"over_valence": 3.85, "under_conduction": 1.59}, "eV in a cell of twice the area": 3.19}}, {"charges": "0/−1", "eV": {"HSE06": 1.44, "HISS": 1.86, "TASK": 0.76, "r²SCAN": 0.92}, "against Al₀.₂₅Ga₀.₇₅N": {"in the gap": ["HSE06", "HISS", "TASK", "r²SCAN"]}, "in_HSE06": {"both_charges_can_be_the_lowest": false, "mass_weighted_distortion_angstrom_root_u": 3.1, "note": "The two charges differ in their bonds, so the distortion and any relaxation energy include that rebonding, which may have a barrier.", "from the edges of Al₀.₂₅Ga₀.₇₅N, eV": {"over_valence": 1.44, "under_conduction": 2.27}, "from the edges of amorphous Al₂O₃, eV": {"over_valence": 2.11, "under_conduction": 3.33}, "at the fixed atoms of charge 0": {"vertical_level_eV": 3.59, "relaxation_energy_eV": 2.15}, "eV in a cell of twice the area": 1.45}}], "U = E(q+1) + E(q−1) − 2E(q), in eV, by q": {"0": {"HSE06": -3.49, "HISS": -3.59, "TASK": -3.72, "r²SCAN": -3.18}}, "charge_states": [{"charge": "+1", "formation_energy_eV": {"HSE06": -2.46, "HISS": -2.95, "r²SCAN": -1.77}, "in_HSE06": {"net_spin_moment_mu_B": 0, "atoms": [{"atom": "H286", "bonds_angstrom": {"O250": 0.984}, "iao_charge": 0.4}, {"atom": "O250", "bonds_angstrom": {"H286": 0.984, "Al257": 1.889, "Al203": 1.893}, "bond_angles_degrees": [109.8, 111.0, 133.9], "iao_charge": -0.75, "iao_charge_in_the_clean_stack": -0.87}, {"atom": "Al251", "bonds_angstrom": {"O198": 1.799, "O285": 1.809, "O187": 1.824, "N11": 1.852}, "bond_angles_degrees": [98.7, 104.1, 105.9, 109.3, 116.0, 119.8], "iao_charge": 1.27, "iao_charge_in_the_clean_stack": 1.26}], "new_bonds_angstrom": {"O250–H286": 0.98}, "broken_bonds_angstrom": {"O250–Al251": 2.74}, "largest_move_of_a_host_atom_angstrom": {"within 5 Å": 0.51, "beyond": 0.09}, "included_correction_for_periodic_images_eV": 0.12, "near_atoms_angstrom": {"H286": [0.03, -0.03, 1.38], "O250": [0.17, -0.96, 1.09], "O185": [0.72, 1.76, -1.14], "Al203": [1.89, -1.14, 0.32], "O184": [-0.76, 1.51, 1.66], "Al255": [-0.77, 0.82, -2.12], "Al257": [-1.48, -1.84, 0.84], "O191": [-1.39, -2.04, -0.94], "O246": [0.25, -0.57, -2.57], "O237": [2.46, 0.69, 0.71], "O175": [-1.97, 1.54, -0.9], "Al241": [-2.25, 1.19, 0.81], "Al262": [2.38, 1.08, -1.26], "O233": [2.5, -0.71, -1.35], "O235": [-2.66, -0.48, 1.17], "O268": [1.19, -2.69, -0.42], "Al253": [0.21, -2.29, -1.95], "O187": [0.7, 0.36, 3.51], "O198": [-1.42, -1.69, 3.28], "Al251": [0.28, -1.4, 3.79], "O285": [1.57, -2.59, 3.36], "N11": [0.2, -1.38, 5.64]}}, "change of HSE06's formation energy in a cell of twice the area, eV": 0.01, "higher_forms_without_the_electronic_search": {"HSE06": [{"eV_higher": 0.19, "net_spin_moment_mu_B": 0, "new_bonds_angstrom": {"O237–H286": 0.97}, "broken_bonds_angstrom": {"Al195–O237": 2.61, "Al220–O282": 2.63, "O237–Al240": 2.5}}], "r²SCAN": [{"eV_higher": 0.18, "net_spin_moment_mu_B": 0, "new_bonds_angstrom": {"O237–H286": 0.98}, "broken_bonds_angstrom": {"Al195–O237": 2.6, "Al220–O282": 2.63}}, {"eV_higher": 0.45, "net_spin_moment_mu_B": 0, "new_bonds_angstrom": {"O184–H286": 1.0}, "broken_bonds_angstrom": {"Al183–O184": 2.52}}, {"eV_higher": 0.87, "net_spin_moment_mu_B": 0, "new_bonds_angstrom": {"O187–H286": 0.99}}]}}, {"charge": "0", "formation_energy_eV": {"HSE06": 2.47, "HISS": 2.5, "r²SCAN": 2.33}, "in_HSE06": {"net_spin_moment_mu_B": 1, "atoms": [{"atom": "H286", "bonds_angstrom": {}, "iao_charge": 0.07}], "largest_move_of_a_host_atom_angstrom": {"within 5 Å": 0.06, "beyond": 0.01}, "hirshfeld_spins": {"H286": 0.48, "O250": 0.14}, "hyperfine_couplings_MHz": [{"atom": "H286", "isotope": "H-1", "isotropic": 1234.7, "principal_values": [1225.0, 1234.2, 1244.9]}, {"atom": "O250", "isotope": "O-17", "isotropic": -68.5, "principal_values": [-116.8, -44.6, -44.0]}, {"atom": "O185", "isotope": "O-17", "isotropic": -41.6, "principal_values": [-57.3, -33.8, -33.7]}, {"atom": "Al203", "isotope": "Al-27", "isotropic": -20.2, "principal_values": [-22.2, -21.8, -16.6]}], "localised_orbitals": [{"eV": 3.15, "spin": "down", "filling": 0.0, "share_on_the_near_atoms": 0.92, "largest_shares": {"H286": 0.55, "O250": 0.12}}], "included_correction_for_periodic_images_eV": 0.0, "near_atoms_angstrom": {"H286": [0.0, 0.0, 0.0], "O250": [0.24, -1.35, 1.5], "Al203": [1.78, -1.16, 0.43], "O185": [0.72, 1.79, -1.15], "Al255": [-0.76, 0.82, -2.1], "O184": [-0.81, 1.61, 1.7], "Al257": [-1.41, -1.88, 0.92], "O191": [-1.36, -2.02, -0.89], "Al241": [-2.22, 1.17, 0.82], "O237": [2.44, 0.71, 0.74], "O175": [-1.97, 1.55, -0.9], "O246": [0.24, -0.56, -2.61], "Al262": [2.37, 1.06, -1.22], "O233": [2.47, -0.72, -1.31], "O235": [-2.64, -0.5, 1.18], "Al253": [0.22, -2.27, -1.94], "O268": [1.21, -2.71, -0.46]}}, "change of HSE06's formation energy in a cell of twice the area, eV": 0.0}, {"charge": "−1", "formation_energy_eV": {"HSE06": 3.91, "HISS": 4.36, "r²SCAN": 3.25}, "in_HSE06": {"net_spin_moment_mu_B": 0, "atoms": [{"atom": "H286", "bonds_angstrom": {"Al255": 1.753, "Al241": 1.939}, "bond_angles_degrees": [103.1], "iao_charge": -0.29}], "new_bonds_angstrom": {"Al241–H286": 1.94, "Al255–H286": 1.75}, "largest_move_of_a_host_atom_angstrom": {"within 5 Å": 0.33, "beyond": 0.1}, "localised_orbitals": [{"eV": 0.31, "spin": "both", "filling": 1.0, "share_on_the_near_atoms": 0.89, "largest_shares": {"H286": 0.43, "O191": 0.11, "O175": 0.09}}], "included_correction_for_periodic_images_eV": 0.11, "near_atoms_angstrom": {"H286": [-0.81, 0.01, -0.32], "O250": [0.25, -1.35, 1.51], "Al203": [1.77, -1.15, 0.45], "Al255": [-0.77, 0.77, -1.91], "O185": [0.77, 1.82, -1.12], "Al257": [-1.38, -1.79, 0.82], "Al241": [-2.08, 1.11, 0.65], "O184": [-0.82, 1.64, 1.73], "O237": [2.44, 0.7, 0.77], "O246": [0.27, -0.56, -2.65], "O191": [-1.37, -2.16, -0.95], "O175": [-1.96, 1.85, -0.96], "O233": [2.47, -0.71, -1.29], "Al262": [2.38, 1.07, -1.21], "O235": [-2.66, -0.48, 1.21], "O268": [1.2, -2.69, -0.45], "Al253": [0.21, -2.27, -1.96]}}, "change of HSE06's formation energy in a cell of twice the area, eV": 0.01, "higher_forms_without_the_electronic_search": {"HSE06": [{"eV_higher": 0.15, "net_spin_moment_mu_B": 0, "new_bonds_angstrom": {"Al183–H286": 1.64, "Al251–H286": 1.82, "Al280–H286": 1.71}}], "r²SCAN": [{"eV_higher": 0.04, "net_spin_moment_mu_B": 0, "new_bonds_angstrom": {"Al203–H286": 1.85, "Al255–H286": 1.91}}, {"eV_higher": 0.19, "net_spin_moment_mu_B": 0, "new_bonds_angstrom": {"Al183–H286": 1.63, "Al251–H286": 1.81, "Al280–H286": 1.7}}, {"eV_higher": 0.66, "net_spin_moment_mu_B": 0, "new_bonds_angstrom": {"Al208–H286": 1.79, "Al226–H286": 1.64, "Al251–H286": 1.71}}]}}], "agreement_of_the_functionals": {"formation_energies_of_one_sign": "3 of 3"}, "run_times": ["r²SCAN relaxation in our DFT code, 27 runs (285 to 286 atoms): 55 to 1,688 s each on 16 vCPUs (AMD EPYC, AMD EPYC 9755, Intel Xeon).", "search of the defect's forms with the learned potential PET-MAD, 2 runs (286 atoms): 226 to 321 s each on 16 vCPUs (AMD EPYC, Intel Xeon).", "r²SCAN single point with a search for lower states in our DFT code, 4 runs (285 to 286 atoms): 111 to 490 s each on 16 vCPUs (AMD EPYC, Intel Xeon).", "r²SCAN rough single points on the proposed forms in our DFT code, 8 runs (286 atoms): 117 to 174 s each on 16 vCPUs (AMD EPYC, Intel Xeon, Intel Xeon 6975P-C).", "relaxations with a learned potential, and not DFT, 6 runs (286 atoms): 9 to 18 s each on one shared H100.", "HSE06 relaxation in our DFT code, 5 runs (285 to 286 atoms): 314 to 923 s each on 16 vCPUs (AMD EPYC, Intel Xeon).", "HSE06 single point with a search for lower states in our DFT code (285 atoms): 36 s on one H200.", "HSE06 relaxation in our DFT code (286 atoms): 976 s on 32 vCPUs (Intel Xeon).", "HSE06 single point with a search for lower states in our DFT code, 5 runs (286 atoms): 36 to 65 s each on one H100.", "HISS single point with a search for lower states in our DFT code, 3 runs (286 atoms): 50 to 52 s each on one H100.", "HISS single point with a search for lower states in our DFT code (285 atoms): 59 s on one H200.", "TASK single point with a search for lower states in our DFT code, 3 runs (286 atoms): 12 to 15 s each on one H100.", "TASK single point with a search for lower states in our DFT code (285 atoms): 141 s on 16 vCPUs (AMD EPYC).", "HSE06 relaxation in our DFT code (570 atoms): 31 s on one H200.", "HSE06 relaxation in our DFT code, 3 runs (571 atoms): 39 to 71 s each on one H100."]}